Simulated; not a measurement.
{"material": "Ir₂Si on GaSb(110)", "family": "metallic compounds on III–V and II–VI semiconductors", "design": {"semiconductor": "GaSb", "face": "(110)", "contact": "Ir2Si"}, "name": "Ir₂Si on GaSb(110)", "semiconductor": "GaSb", "semiconductor_face": "(110)", "contact": "Ir2Si", "contact_structure": "Co₂Si type", "contact_space_group": "Pnma", "spin": "none, so any magnetic order is left out", "terminating_element": null, "segregated_element": null, "method": "Periodic cells of alternating semiconductor and contact, each with two interfaces and its own orientation of the contact, which takes the strain. The learned potential PET-MAD chose each cell's endings and arrangement. Our DFT code then relaxed all but the semiconductor's middle in r²SCAN (PAW, 480 eV). A barrier joins r²SCAN's Fermi level to the bulk's HSE06 band edges through the electrostatic potential in that middle, with spin–orbit coupling in the valence edge. It and the interface energy are means of the cell's two interfaces. The interface energy is against the bulk semiconductor and the strained contact, whose strain energy is the learned potential's, at the chemical potentials given, which are in the middle of any range that is left free, and against the pure element for any added atoms. That with no reservoir has each cell at the potentials that favour it least, of those that the two crystals allow. A relaxation has settled once its forces are under 0.12 eV/Å and the next step promises under 0.03 eV, or once they are under 0.35 eV/Å and two steps have gained under 0.03 eV.", "check_against_measurements": {"summary": "This method failed its comparison with measurements on such contacts. Against 47 published barriers of cleanly laid contacts on III–V crystals, nearly all pure metals and two on an antimony-covered face, it was 0.30 eV off (root mean square), and 0.19 eV too low on average. The difference between two contacts on one crystal was 0.22 eV off, which is worse than the 0.17 eV of predicting none, though the difference between two semiconductors under one metal did beat that. These compounds, the ordered alloys and interface energies are unchecked. So these values are this method's, and aren't known to be a real contact's.", "properties": {}}, "notes": ["every interface is clean and at 0 K; the search lets the outer 3 to 4 Å of each crystal mix, which for a reactive metal can take up most or all of the contact, as that may be only 11 Å thick", "the search is short and can miss the lowest arrangement, and the barriers have no image lowering or band bending", "the k-mesh is shifted to leave out the zone's centre, so states at a band's very edge aren't sampled; a negative barrier means that the Fermi level lies in the band, and its size is rough", "VASP supplied the band edges' small steps from the k-mesh to the true extrema, and the spin–orbit shift"], "caution": "Some of these results are doubtful; see the notes after them.", "electron_barrier_eV": 0.23, "hole_barrier_eV": 0.3, "hse06_band_gap_eV": 0.54, "interface_energy_J_per_m2": 0.84, "interface_energy_with_no_reservoir_J_per_m2": 0.89, "values_are": "means over the cells", "cells_without_a_result": 0, "barrier_standard_error_eV": 0.1, "barrier_standard_error_is": "from the 0.14 eV by which such a contact's cells usually scatter", "chemical_potentials_against_the_elements_eV": {"Ga": -0.23, "Sb": -0.23, "Ir": -0.37, "Si": -0.74}, "cells": [{"contact_face": "(010)", "contact_strains_percent": [0.6, -2.1], "area_angstrom2": 79.8, "formula": "Ga36Ir54Sb36Si28", "electron_barrier_eV": 0.16, "hole_barrier_eV": 0.37, "interface_energy_J_per_m2": 0.99, "rough_electron_barriers_at_the_semiconductors_upper_and_lower_faces_from_the_field_in_its_middle_eV": [0.08, 0.25], "k_mesh": [4, 4, 1], "largest_force_eV_per_angstrom": 0.112, "relaxation_settled": true, "thickest_mixed_layer_angstrom": 1.7, "contact_atoms": 82, "contact_atoms_over_3.6_angstrom_from_the_semiconductors": 55, "structure_from_the_learned_potential": {"lattice_angstrom": [[4.336, 6.132, 0.0], [-8.672, 6.132, 0.0], [-0.821, 2.781, 40.122]], "species": ["Si", "Ir", "Ir", "Ir", "Ir", "Si", "Ir", "Ir", "Ir", "Si", "Ir", "Si", "Si", "Si", "Ir", "Si", "Ir", "Ir", "Ir", "Ir", "Ga", "Si", "Ir", "Ir", "Ga", "Sb", "Sb", "Sb", "Ga", "Sb", "Sb", "Sb", "Ga", "Ga", "Ga", "Ga", "Ga", "Sb", "Sb", "Ga", "Sb", "Sb", "Sb", "Sb", "Ga", "Ga", "Ga", "Sb", "Sb", "Sb", "Ga", "Ga", "Ga", "Sb", "Sb", "Sb", "Ga", "Ga", "Ga", "Sb", "Sb", "Sb", "Ga", "Ga", "Ga", "Sb", "Sb", "Sb", "Ga", "Ga", "Ga", "Sb", "Sb", "Sb", "Ga", "Ga", "Ga", "Ga", "Sb", "Sb", "Sb", "Ga", "Ga", "Ga", "Sb", "Ga", "Ga", "Sb", "Sb", "Sb", "Ga", "Sb", "Ga", "Sb", "Ga", "Ir", "Ir", "Ir", "Ir", "Si", "Si", "Ir", "Si", "Ir", "Ir", "Si", "Ir", "Ir", "Ir", "Ir", "Ir", "Ir", "Ir", "Si", "Si", "Si", "Si", "Ir", "Ir", "Ir", "Ir", "Ir", "Ir", "Ir", "Si", "Si", "Si", "Si", "Ir", "Ir", "Ir", "Ir", "Ir", "Ir", "Si", "Si", "Si", "Si", "Ir", "Ir", "Ir", "Ir", "Ir", "Ir", "Ir", "Ir", "Ir", "Ir", "Si", "Si", "Si", "Si", "Ir", "Ir"], "cartesian_positions_angstrom": [[-1.992, 10.447, -16.081], [1.867, 5.06, -16.066], [-5.05, 9.035, -16.076], [-4.679, 6.129, -16.057], [-0.4, 3.053, -16.02], [-2.835, 4.591, -16.02], [0.236, 8.639, -15.998], [-4.027, 11.726, -16.005], [-0.732, 5.812, -16.035], [-7.162, 7.696, -16.001], [-2.473, 8.046, -16.004], [2.291, 7.416, -15.725], [-0.586, 7.346, -14.262], [-4.497, 7.745, -14.12], [1.674, 3.151, -14.113], [3.248, 4.944, -14.098], [-2.727, 6.142, -14.024], [-3.233, 9.881, -14.014], [-6.489, 6.451, -13.945], [-2.313, 3.341, -13.889], [-4.799, 4.37, -13.896], [-0.205, 4.54, -13.878], [-0.542, 1.12, -13.714], [-0.482, 6.258, -12.22], [-3.776, 11.529, -12.205], [-2.417, 8.172, -12.139], [1.802, 7.604, -12.007], [-7.128, 8.014, -11.914], [-2.668, 4.827, -11.9], [-0.123, 4.738, -9.965], [-4.29, 4.528, -9.778], [-4.33, 10.804, -9.743], [-2.141, 2.904, -9.702], [-2.215, 9.221, -9.665], [2.089, 3.251, -9.652], [-0.018, 6.063, -7.64], [-4.307, 6.112, -7.629], [-6.48, 7.692, -7.607], [-2.148, 7.637, -7.576], [0.024, 0.049, -7.55], [2.155, 7.599, -7.529], [-4.336, 4.599, -5.42], [-4.336, 10.731, -5.42], [0.0, 4.599, -5.42], [-2.168, 9.198, -5.42], [-6.504, 9.198, -5.42], [-2.168, 3.066, -5.42], [-2.168, 7.665, -3.252], [-6.504, 7.665, -3.252], [-2.168, 1.533, -3.252], [-4.336, 6.132, -3.252], [-4.336, 12.264, -3.252], [0.0, 6.132, -3.252], [-4.336, 4.599, -1.084], [-4.336, 10.731, -1.084], [0.0, 4.599, -1.084], [-2.168, 9.198, -1.084], [-6.504, 9.198, -1.084], [-2.168, 3.066, -1.084], [-2.168, 7.665, 1.084], [-6.504, 7.665, 1.084], [-2.168, 1.533, 1.084], [-4.336, 6.132, 1.084], [4.336, 6.132, 1.084], [0.0, 6.132, 1.084], [-4.336, 4.599, 3.252], [-4.336, 10.731, 3.252], [0.0, 4.599, 3.252], [-2.168, 9.198, 3.252], [-6.504, 9.198, 3.252], [-2.168, 3.066, 3.252], [-2.168, 7.665, 5.42], [-6.504, 7.665, 5.42], [-2.168, 1.533, 5.42], [-4.336, 6.132, 5.42], [4.336, 6.132, 5.42], [0.0, 6.132, 5.42], [2.174, 3.138, 7.509], [-0.039, 4.56, 7.558], [-4.323, 4.576, 7.597], [-4.32, 10.754, 7.6], [-2.191, 3.008, 7.628], [-2.157, 9.176, 7.63], [-4.288, 6.281, 9.597], [-6.487, 7.73, 9.632], [-0.042, 6.039, 9.721], [-8.625, 6.158, 9.777], [2.101, 7.61, 9.855], [-2.092, 7.727, 9.895], [-4.034, 10.665, 11.901], [-6.015, 8.626, 12.043], [0.006, 4.53, 12.04], [-2.89, 2.753, 12.092], [-4.366, 5.62, 12.221], [-2.312, 8.578, 12.541], [-4.5, 3.483, 13.833], [1.116, 2.962, 13.9], [-1.565, 3.686, 13.952], [-5.604, 7.139, 14.012], [-1.699, 1.33, 14.017], [-0.667, 7.344, 14.062], [-8.381, 6.23, 14.099], [3.058, 4.374, 14.166], [0.981, 5.741, 14.11], [-2.838, 6.565, 14.067], [-6.35, 4.877, 14.188], [1.022, 7.804, 15.927], [-5.601, 9.045, 16.053], [-1.632, 8.585, 16.003], [-4.879, 5.257, 16.061], [-0.502, 2.116, 16.061], [-3.309, 10.704, 16.144], [-1.148, 5.792, 16.067], [-2.848, 4.086, 15.959], [-7.09, 7.04, 16.026], [-3.828, 7.479, 15.984], [0.676, 4.276, 16.068], [2.803, 5.661, 16.178], [-5.69, 7.027, 18.054], [-1.366, 3.905, 18.048], [-3.501, 8.812, 18.079], [0.835, 5.826, 18.072], [1.21, 3.0, 18.114], [-3.111, 6.042, 18.049], [-5.325, 10.419, 18.118], [-1.044, 7.349, 18.015], [-6.196, 4.586, 18.069], [-1.894, 1.531, 18.053], [-8.43, 6.464, 18.107], [-4.122, 3.342, 18.019], [-1.568, 8.691, 20.061], [2.77, 5.635, 20.075], [-4.894, 5.241, 20.052], [-0.582, 2.194, 20.086], [-3.655, 7.365, 20.089], [0.652, 4.339, 20.067], [-7.135, 7.111, 20.078], [-2.805, 4.008, 20.058], [-3.32, 10.81, 20.074], [1.004, 7.734, 20.084], [-5.513, 8.964, 20.08], [-1.204, 5.889, 20.053], [-5.682, 7.004, 22.032], [-1.374, 3.954, 22.091], [-3.503, 8.864, 22.062], [0.841, 5.748, 22.055], [1.237, 2.994, 22.079], [-3.124, 6.04, 22.097], [-5.342, 10.429, 22.09], [-0.984, 7.303, 22.047], [-6.207, 4.591, 22.1], [-1.883, 1.565, 22.107], [-8.441, 6.455, 22.067], [-4.131, 3.363, 22.062]]}, "structure_relaxed_in_r2scan": {"lattice_angstrom": [[4.336, 6.132, 0.0], [-8.672, 6.132, 0.0], [-0.799, 2.778, 40.094]], "species": ["Si", "Ir", "Ir", "Ir", "Ir", "Si", "Ir", "Ir", "Ir", "Si", "Ir", "Si", "Si", "Si", "Ir", "Si", "Ir", "Ir", "Ir", "Ir", "Ga", "Si", "Ir", "Ir", "Ga", "Sb", "Sb", "Sb", "Ga", "Sb", "Sb", "Sb", "Ga", "Ga", "Ga", "Ga", "Ga", "Sb", "Sb", "Ga", "Sb", "Sb", "Sb", "Sb", "Ga", "Ga", "Ga", "Sb", "Sb", "Sb", "Ga", "Ga", "Ga", "Sb", "Sb", "Sb", "Ga", "Ga", "Ga", "Sb", "Sb", "Sb", "Ga", "Ga", "Ga", "Sb", "Sb", "Sb", "Ga", "Ga", "Ga", "Sb", "Sb", "Sb", "Ga", "Ga", "Ga", "Ga", "Sb", "Sb", "Sb", "Ga", "Ga", "Ga", "Sb", "Ga", "Ga", "Sb", "Sb", "Sb", "Ga", "Sb", "Ga", "Sb", "Ga", "Ir", "Ir", "Ir", "Ir", "Si", "Si", "Ir", "Si", "Ir", "Ir", "Si", "Ir", "Ir", "Ir", "Ir", "Ir", "Ir", "Ir", "Si", "Si", "Si", "Si", "Ir", "Ir", "Ir", "Ir", "Ir", "Ir", "Ir", "Si", "Si", "Si", "Si", "Ir", "Ir", "Ir", "Ir", "Ir", "Ir", "Si", "Si", "Si", "Si", "Ir", "Ir", "Ir", "Ir", "Ir", "Ir", "Ir", "Ir", "Ir", "Ir", "Si", "Si", "Si", "Si", "Ir", "Ir"], "cartesian_positions_angstrom": [[-2.061, 10.507, -16.067], [1.827, 5.07, -16.044], [-5.079, 9.043, -16.035], [-4.723, 6.134, -16.054], [-0.441, 3.115, -16.0], [-2.874, 4.621, -16.029], [0.281, 8.626, -15.984], [-4.059, 11.784, -15.976], [-0.757, 5.843, -15.976], [-7.21, 7.763, -15.964], [-2.475, 8.116, -15.973], [2.312, 7.41, -15.734], [-0.72, 7.487, -14.228], [-4.51, 7.748, -14.136], [1.629, 3.198, -14.065], [3.248, 4.894, -14.072], [-2.763, 6.153, -14.078], [-3.206, 9.905, -13.959], [-6.513, 6.463, -13.946], [-2.308, 3.366, -13.879], [-4.814, 4.346, -13.875], [-0.21, 4.615, -13.833], [-0.577, 1.084, -13.715], [-0.577, 6.374, -12.208], [-3.786, 11.57, -12.172], [-2.803, 8.076, -11.98], [1.767, 7.615, -12.025], [-7.095, 8.023, -11.889], [-2.647, 4.889, -11.931], [-0.14, 4.756, -9.986], [-4.188, 4.537, -9.79], [-4.272, 10.784, -9.711], [-2.075, 2.85, -9.695], [-2.092, 9.231, -9.656], [2.111, 3.286, -9.67], [-0.022, 6.048, -7.65], [-4.292, 6.128, -7.63], [-6.466, 7.713, -7.615], [-2.126, 7.646, -7.559], [0.05, 0.049, -7.543], [2.167, 7.577, -7.507], [-4.336, 4.599, -5.42], [-4.336, 10.731, -5.42], [0.0, 4.599, -5.42], [-2.168, 9.198, -5.42], [-6.504, 9.198, -5.42], [-2.168, 3.066, -5.42], [-2.168, 7.665, -3.252], [-6.504, 7.665, -3.252], [-2.168, 1.533, -3.252], [-4.336, 6.132, -3.252], [-4.336, 12.264, -3.252], [0.0, 6.132, -3.252], [-4.336, 4.599, -1.084], [-4.336, 10.731, -1.084], [0.0, 4.599, -1.084], [-2.168, 9.198, -1.084], [-6.504, 9.198, -1.084], [-2.168, 3.066, -1.084], [-2.168, 7.665, 1.084], [-6.504, 7.665, 1.084], [-2.168, 1.533, 1.084], [-4.336, 6.132, 1.084], [4.336, 6.132, 1.084], [0.0, 6.132, 1.084], [-4.336, 4.599, 3.252], [-4.336, 10.731, 3.252], [0.0, 4.599, 3.252], [-2.168, 9.198, 3.252], [-6.504, 9.198, 3.252], [-2.168, 3.066, 3.252], [-2.168, 7.665, 5.42], [-6.504, 7.665, 5.42], [-2.168, 1.533, 5.42], [-4.336, 6.132, 5.42], [4.336, 6.132, 5.42], [0.0, 6.132, 5.42], [2.183, 3.128, 7.518], [-0.029, 4.554, 7.547], [-4.312, 4.561, 7.577], [-4.311, 10.754, 7.586], [-2.177, 2.997, 7.629], [-2.155, 9.171, 7.628], [-4.268, 6.258, 9.582], [-6.475, 7.712, 9.638], [-0.028, 6.018, 9.721], [-8.618, 6.134, 9.781], [2.111, 7.593, 9.841], [-2.074, 7.716, 9.882], [-4.063, 10.677, 11.9], [-6.014, 8.63, 12.047], [-0.037, 4.519, 12.034], [-2.904, 2.654, 12.113], [-4.388, 5.608, 12.203], [-2.291, 8.602, 12.516], [-4.5, 3.493, 13.819], [1.105, 2.963, 13.892], [-1.61, 3.643, 13.943], [-5.596, 7.126, 14.002], [-1.696, 1.282, 14.018], [-0.686, 7.372, 14.092], [-8.382, 6.217, 14.098], [3.009, 4.39, 14.157], [0.944, 5.761, 14.077], [-2.851, 6.587, 14.017], [-6.348, 4.876, 14.217], [0.998, 7.853, 15.912], [-5.61, 9.042, 16.024], [-1.634, 8.653, 16.028], [-4.883, 5.284, 16.063], [-0.482, 2.142, 16.048], [-3.318, 10.739, 16.176], [-1.155, 5.86, 16.071], [-2.838, 4.142, 15.955], [-7.099, 7.058, 16.032], [-3.823, 7.511, 15.948], [0.629, 4.313, 16.057], [2.755, 5.669, 16.152], [-5.71, 7.017, 18.053], [-1.366, 3.926, 18.013], [-3.502, 8.838, 18.069], [0.827, 5.87, 18.081], [1.229, 3.045, 18.086], [-3.104, 6.082, 18.036], [-5.304, 10.436, 18.111], [-1.028, 7.389, 18.014], [-6.183, 4.572, 18.082], [-1.893, 1.547, 18.038], [-8.483, 6.48, 18.11], [-4.102, 3.364, 18.023], [-1.583, 8.694, 20.049], [2.745, 5.645, 20.07], [-4.875, 5.276, 20.054], [-0.554, 2.256, 20.067], [-3.681, 7.394, 20.088], [0.644, 4.365, 20.06], [-7.151, 7.151, 20.075], [-2.813, 4.04, 20.06], [-3.32, 10.857, 20.073], [1.016, 7.775, 20.078], [-5.528, 8.958, 20.067], [-1.218, 5.877, 20.048], [-5.712, 6.978, 22.064], [-1.392, 3.972, 22.116], [-3.51, 8.896, 22.044], [0.847, 5.778, 22.051], [1.233, 3.027, 22.089], [-3.109, 6.071, 22.079], [-5.33, 10.446, 22.079], [-0.971, 7.325, 22.043], [-6.205, 4.573, 22.098], [-1.894, 1.579, 22.094], [-8.494, 6.478, 22.05], [-4.157, 3.353, 22.059]]}}, {"contact_face": "(001)", "contact_strains_percent": [0.6, -5.7], "area_angstrom2": 79.8, "formula": "Ga39Ir57Sb39Si29", "electron_barrier_eV": 0.3, "hole_barrier_eV": 0.23, "interface_energy_J_per_m2": 0.69, "k_mesh": [4, 4, 1], "largest_force_eV_per_angstrom": 0.109, "relaxation_settled": true, "thickest_mixed_layer_angstrom": 0.9, "contact_atoms": 86, "contact_atoms_over_3.6_angstrom_from_the_semiconductors": 56, "structure_from_the_learned_potential": {"lattice_angstrom": [[4.336, 6.132, 0.0], [-8.672, 6.132, 0.0], [-0.168, 3.142, 42.784]], "species": ["Ir", "Ir", "Ir", "Ir", "Si", "Si", "Si", "Si", "Ir", "Ir", "Ir", "Ir", "Ir", "Si", "Si", "Si", "Ir", "Si", "Ir", "Ir", "Ir", "Ir", "Ir", "Si", "Ga", "Ga", "Ir", "Ir", "Ga", "Sb", "Sb", "Sb", "Sb", "Sb", "Sb", "Ga", "Ga", "Ga", "Ga", "Ga", "Ga", "Sb", "Sb", "Sb", "Sb", "Sb", "Sb", "Ga", "Ga", "Ga", "Sb", "Sb", "Sb", "Ga", "Ga", "Ga", "Sb", "Sb", "Sb", "Ga", "Ga", "Ga", "Sb", "Sb", "Sb", "Ga", "Ga", "Ga", "Sb", "Sb", "Sb", "Ga", "Ga", "Ga", "Sb", "Sb", "Sb", "Ga", "Ga", "Ga", "Ga", "Sb", "Sb", "Ga", "Ga", "Sb", "Ga", "Sb", "Sb", "Ga", "Ga", "Sb", "Sb", "Ga", "Ga", "Sb", "Sb", "Ga", "Sb", "Ga", "Sb", "Sb", "Ga", "Ga", "Ir", "Ir", "Ir", "Ir", "Si", "Si", "Si", "Si", "Ir", "Ir", "Ir", "Ir", "Ir", "Ir", "Ir", "Ir", "Si", "Si", "Si", "Si", "Ir", "Ir", "Ir", "Ir", "Ir", "Ir", "Ir", "Ir", "Si", "Si", "Si", "Si", "Ir", "Ir", "Ir", "Ir", "Ir", "Ir", "Ir", "Ir", "Si", "Si", "Si", "Si", "Ir", "Ir", "Ir", "Ir", "Ir", "Ir", "Ir", "Ir", "Si", "Si", "Si", "Si", "Ir", "Ir", "Ir", "Ir"], "cartesian_positions_angstrom": [[-3.673, 10.189, -16.887], [-5.776, 7.049, -16.91], [-1.352, 3.936, -16.869], [0.759, 7.015, -16.788], [-1.404, 6.282, -16.314], [-3.516, 3.138, -16.131], [-5.633, 9.139, -15.785], [-7.771, 6.241, -15.889], [-3.29, 7.703, -15.903], [-5.486, 4.455, -15.858], [1.148, 4.459, -15.765], [-1.068, 1.362, -15.7], [-2.931, 5.189, -14.85], [-4.916, 6.497, -14.658], [-2.99, 9.655, -14.6], [-0.72, 3.422, -14.608], [-5.145, 11.134, -14.441], [1.375, 6.534, -14.46], [1.24, 2.164, -14.182], [-0.9, 7.642, -14.331], [-2.722, 2.675, -13.695], [-6.855, 5.597, -13.612], [-4.707, 8.513, -13.494], [1.535, 4.331, -13.306], [-4.908, 3.818, -13.27], [-2.021, 4.772, -12.514], [0.16, 5.912, -12.299], [-4.303, 5.976, -12.276], [-4.579, 11.864, -12.117], [-2.327, 7.685, -12.081], [-6.44, 7.518, -11.731], [2.188, 7.507, -11.532], [0.034, 4.703, -9.931], [-4.331, 4.708, -9.925], [-4.348, 10.613, -9.764], [-2.092, 9.202, -9.772], [-2.167, 3.167, -9.592], [2.088, 3.063, -9.576], [0.014, 6.122, -7.631], [-4.32, 6.113, -7.638], [-4.362, 12.212, -7.622], [-2.148, 7.658, -7.611], [2.179, 7.663, -7.537], [-6.528, 7.595, -7.52], [-4.336, 4.599, -5.42], [-4.336, 10.731, -5.42], [0.0, 4.599, -5.42], [-2.168, 9.198, -5.42], [-6.504, 9.198, -5.42], [-2.168, 3.066, -5.42], [-2.168, 7.665, -3.252], [-6.504, 7.665, -3.252], [-2.168, 1.533, -3.252], [-4.336, 6.132, -3.252], [-4.336, 12.264, -3.252], [0.0, 6.132, -3.252], [-4.336, 4.599, -1.084], [-4.336, 10.731, -1.084], [0.0, 4.599, -1.084], [-2.168, 9.198, -1.084], [-6.504, 9.198, -1.084], [-2.168, 3.066, -1.084], [-2.168, 7.665, 1.084], [-6.504, 7.665, 1.084], [-2.168, 1.533, 1.084], [-4.336, 6.132, 1.084], [4.336, 6.132, 1.084], [0.0, 6.132, 1.084], [-4.336, 4.599, 3.252], [-4.336, 10.731, 3.252], [0.0, 4.599, 3.252], [-2.168, 9.198, 3.252], [-6.504, 9.198, 3.252], [-2.168, 3.066, 3.252], [-2.168, 7.665, 5.42], [-6.504, 7.665, 5.42], [-2.168, 1.533, 5.42], [-4.336, 6.132, 5.42], [4.336, 6.132, 5.42], [0.0, 6.132, 5.42], [2.16, 3.077, 7.55], [-4.353, 10.724, 7.558], [-4.361, 4.561, 7.603], [-2.2, 9.168, 7.604], [-2.146, 3.084, 7.612], [0.023, 4.64, 7.628], [-0.009, 0.035, 9.672], [-6.516, 7.644, 9.677], [-2.221, 7.561, 9.753], [0.07, 6.242, 9.776], [-4.396, 6.038, 9.815], [-2.102, 1.649, 9.871], [-4.381, 10.608, 11.703], [2.004, 3.149, 11.72], [-2.289, 9.003, 11.944], [-4.459, 4.446, 12.032], [0.072, 4.918, 12.066], [-2.047, 3.267, 12.063], [-6.666, 7.712, 13.833], [-4.224, 11.932, 13.912], [-2.723, 7.944, 14.448], [-1.144, 2.177, 14.463], [1.221, 5.061, 14.57], [-4.76, 4.81, 14.642], [3.029, 6.084, 15.874], [0.876, 3.035, 15.886], [-1.315, 9.245, 16.118], [-3.458, 6.155, 16.122], [-3.725, 10.965, 16.435], [-5.917, 7.852, 16.443], [0.511, 7.89, 16.502], [-1.61, 4.849, 16.502], [-3.804, 8.685, 16.98], [0.541, 5.598, 17.006], [-1.653, 2.538, 17.01], [-5.932, 5.593, 17.089], [2.741, 4.048, 17.73], [0.578, 0.955, 17.766], [-3.74, 4.044, 17.86], [-1.56, 7.112, 17.87], [0.682, 3.205, 18.553], [2.855, 6.257, 18.604], [-3.671, 6.296, 18.671], [-1.503, 9.354, 18.685], [-3.484, 10.717, 18.903], [0.929, 7.643, 18.93], [-5.628, 7.693, 18.904], [-1.251, 4.571, 18.927], [-0.854, 2.004, 20.023], [-5.261, 5.115, 20.065], [1.302, 5.058, 20.021], [-3.081, 8.165, 20.079], [-7.214, 6.489, 20.295], [-2.837, 3.398, 20.328], [-5.024, 9.538, 20.346], [-0.678, 6.468, 20.32], [1.58, 2.572, 21.122], [-2.788, 5.655, 21.092], [3.744, 5.64, 21.112], [-0.616, 8.729, 21.094], [-4.935, 7.178, 21.908], [-0.601, 4.114, 21.828], [-2.762, 10.25, 21.899], [1.567, 7.182, 21.82], [-0.691, 1.876, 22.636], [-5.012, 4.94, 22.677], [1.492, 4.932, 22.609], [-2.852, 8.003, 22.683], [-7.414, 6.624, 22.929], [-3.055, 3.556, 22.887], [-5.213, 9.688, 22.932], [-0.889, 6.61, 22.891], [0.868, 3.08, 24.036], [-3.389, 6.089, 24.096], [3.005, 6.147, 24.045], [-1.22, 9.151, 24.055], [-5.853, 7.822, 24.318], [-1.449, 4.716, 24.325], [-3.692, 10.915, 24.354], [0.746, 7.745, 24.276], [-1.605, 2.528, 25.13], [-5.865, 5.556, 25.071], [0.581, 5.548, 25.156], [-3.727, 8.618, 25.111]]}, "structure_relaxed_in_r2scan": {"lattice_angstrom": [[4.336, 6.132, 0.0], [-8.672, 6.132, 0.0], [-0.136, 3.231, 42.775]], "species": ["Ir", "Ir", "Ir", "Ir", "Si", "Si", "Si", "Si", "Ir", "Ir", "Ir", "Ir", "Ir", "Si", "Si", "Si", "Ir", "Si", "Ir", "Ir", "Ir", "Ir", "Ir", "Si", "Ga", "Ga", "Ir", "Ir", "Ga", "Sb", "Sb", "Sb", "Sb", "Sb", "Sb", "Ga", "Ga", "Ga", "Ga", "Ga", "Ga", "Sb", "Sb", "Sb", "Sb", "Sb", "Sb", "Ga", "Ga", "Ga", "Sb", "Sb", "Sb", "Ga", "Ga", "Ga", "Sb", "Sb", "Sb", "Ga", "Ga", "Ga", "Sb", "Sb", "Sb", "Ga", "Ga", "Ga", "Sb", "Sb", "Sb", "Ga", "Ga", "Ga", "Sb", "Sb", "Sb", "Ga", "Ga", "Ga", "Ga", "Sb", "Sb", "Ga", "Ga", "Sb", "Ga", "Sb", "Sb", "Ga", "Ga", "Sb", "Sb", "Ga", "Ga", "Sb", "Sb", "Ga", "Sb", "Ga", "Sb", "Sb", "Ga", "Ga", "Ir", "Ir", "Ir", "Ir", "Si", "Si", "Si", "Si", "Ir", "Ir", "Ir", "Ir", "Ir", "Ir", "Ir", "Ir", "Si", "Si", "Si", "Si", "Ir", "Ir", "Ir", "Ir", "Ir", "Ir", "Ir", "Ir", "Si", "Si", "Si", "Si", "Ir", "Ir", "Ir", "Ir", "Ir", "Ir", "Ir", "Ir", "Si", "Si", "Si", "Si", "Ir", "Ir", "Ir", "Ir", "Ir", "Ir", "Ir", "Ir", "Si", "Si", "Si", "Si", "Ir", "Ir", "Ir", "Ir"], "cartesian_positions_angstrom": [[-3.715, 10.103, -16.852], [-5.798, 6.97, -16.929], [-1.389, 3.848, -16.87], [0.718, 6.954, -16.76], [-1.458, 6.212, -16.293], [-3.598, 3.082, -16.119], [-5.719, 9.028, -15.76], [-7.757, 6.174, -15.865], [-3.341, 7.603, -15.903], [-5.55, 4.432, -15.855], [1.108, 4.372, -15.78], [-1.044, 1.296, -15.731], [-2.933, 5.01, -14.84], [-4.897, 6.403, -14.622], [-2.947, 9.546, -14.545], [-0.877, 3.362, -14.598], [-5.185, 11.071, -14.455], [1.42, 6.511, -14.519], [1.111, 2.18, -14.07], [-0.911, 7.866, -14.483], [-2.826, 2.582, -13.468], [-6.883, 5.567, -13.599], [-4.749, 8.457, -13.531], [1.441, 4.389, -13.332], [-4.926, 3.876, -13.162], [-1.913, 4.848, -12.553], [0.218, 6.178, -12.378], [-4.244, 6.01, -12.236], [-4.577, 11.76, -12.124], [-2.26, 7.724, -12.102], [-6.422, 7.518, -11.712], [2.376, 7.517, -11.404], [0.043, 4.835, -9.977], [-4.297, 4.725, -9.896], [-4.337, 10.58, -9.756], [-2.059, 9.219, -9.794], [-2.125, 3.236, -9.551], [2.051, 3.105, -9.602], [0.027, 6.156, -7.618], [-4.327, 6.131, -7.631], [-4.352, 12.204, -7.622], [-2.146, 7.673, -7.621], [2.208, 7.684, -7.521], [-6.541, 7.622, -7.536], [-4.336, 4.599, -5.42], [-4.336, 10.731, -5.42], [0.0, 4.599, -5.42], [-2.168, 9.198, -5.42], [-6.504, 9.198, -5.42], [-2.168, 3.066, -5.42], [-2.168, 7.665, -3.252], [-6.504, 7.665, -3.252], [-2.168, 1.533, -3.252], [-4.336, 6.132, -3.252], [-4.336, 12.264, -3.252], [0.0, 6.132, -3.252], [-4.336, 4.599, -1.084], [-4.336, 10.731, -1.084], [0.0, 4.599, -1.084], [-2.168, 9.198, -1.084], [-6.504, 9.198, -1.084], [-2.168, 3.066, -1.084], [-2.168, 7.665, 1.084], [-6.504, 7.665, 1.084], [-2.168, 1.533, 1.084], [-4.336, 6.132, 1.084], [4.336, 6.132, 1.084], [0.0, 6.132, 1.084], [-4.336, 4.599, 3.252], [-4.336, 10.731, 3.252], [0.0, 4.599, 3.252], [-2.168, 9.198, 3.252], [-6.504, 9.198, 3.252], [-2.168, 3.066, 3.252], [-2.168, 7.665, 5.42], [-6.504, 7.665, 5.42], [-2.168, 1.533, 5.42], [-4.336, 6.132, 5.42], [4.336, 6.132, 5.42], [0.0, 6.132, 5.42], [2.166, 3.065, 7.547], [-4.348, 10.721, 7.552], [-4.358, 4.558, 7.591], [-2.199, 9.162, 7.604], [-2.142, 3.085, 7.611], [0.033, 4.636, 7.622], [0.005, 0.006, 9.683], [-6.502, 7.629, 9.665], [-2.211, 7.534, 9.721], [0.083, 6.224, 9.772], [-4.387, 6.013, 9.8], [-2.084, 1.63, 9.848], [-4.356, 10.587, 11.707], [2.019, 3.15, 11.684], [-2.271, 8.966, 11.908], [-4.465, 4.443, 12.003], [0.087, 4.919, 12.078], [-2.041, 3.29, 11.994], [-6.7, 7.753, 13.823], [-4.213, 11.969, 13.89], [-2.584, 7.882, 14.439], [-1.18, 2.223, 14.459], [1.296, 5.013, 14.618], [-4.662, 4.753, 14.639], [3.044, 6.144, 15.871], [0.817, 3.026, 15.923], [-1.306, 9.26, 16.117], [-3.46, 6.172, 16.117], [-3.758, 10.985, 16.462], [-5.932, 7.896, 16.427], [0.481, 7.899, 16.511], [-1.64, 4.869, 16.528], [-3.823, 8.71, 16.994], [0.521, 5.612, 17.003], [-1.68, 2.539, 17.031], [-5.961, 5.638, 17.08], [2.721, 4.066, 17.751], [0.565, 0.981, 17.796], [-3.756, 4.07, 17.909], [-1.574, 7.129, 17.935], [0.643, 3.244, 18.532], [2.807, 6.302, 18.541], [-3.722, 6.345, 18.626], [-1.555, 9.401, 18.634], [-3.5, 10.748, 18.931], [0.916, 7.665, 18.954], [-5.649, 7.71, 18.925], [-1.258, 4.586, 18.956], [-0.85, 2.002, 20.051], [-5.251, 5.112, 20.094], [1.318, 5.065, 20.049], [-3.081, 8.181, 20.099], [-7.202, 6.49, 20.332], [-2.831, 3.401, 20.356], [-5.025, 9.55, 20.364], [-0.664, 6.468, 20.346], [1.576, 2.585, 21.149], [-2.784, 5.666, 21.113], [3.738, 5.652, 21.155], [-0.619, 8.734, 21.12], [-4.93, 7.181, 21.899], [-0.602, 4.128, 21.83], [-2.764, 10.261, 21.894], [1.558, 7.195, 21.83], [-0.676, 1.879, 22.616], [-4.998, 4.941, 22.676], [1.486, 4.945, 22.637], [-2.839, 8.003, 22.669], [-7.388, 6.629, 22.933], [-3.042, 3.566, 22.911], [-5.208, 9.683, 22.943], [-0.887, 6.606, 22.912], [0.853, 3.084, 24.034], [-3.401, 6.118, 24.102], [3.043, 6.151, 24.016], [-1.241, 9.172, 24.057], [-5.874, 7.849, 24.358], [-1.469, 4.738, 24.398], [-3.686, 10.92, 24.364], [0.715, 7.778, 24.294], [-1.624, 2.522, 25.148], [-5.882, 5.582, 25.09], [0.61, 5.57, 25.138], [-3.726, 8.632, 25.123]]}}], "notes_on_the_results": {"notes": ["at electron barriers under 0.20 eV the Fermi level is inside r²SCAN's own conduction band, whose electrons may hold the barrier up", "in 1 of its 2 cells the two crystals have mixed, so the interface isn't abrupt: the barrier there is that of the mixed layer found, and not of the contact's own crystal and face, and the interface energy includes the heat of that reaction, as far as this thin cell and short search let it go", "the search could add or remove atoms at the chemical potentials given, as if from a reservoir, and the interface energy includes what that gained; had the two crystals been their only source, with pure elements left over, the same cells would give 0.89 J/m², or less if those elements reacted in turn", "the calculated gap is 0.2 to 0.4 eV narrower than the measured one"]}, "run_times": ["structure search with the learned potential PET-MAD, 2 runs (154 to 164 atoms): 1,063 s each on 16 vCPUs (AMD EPYC).", "r²SCAN relaxation in our DFT code, 2 runs (154 to 164 atoms): 316 to 466 s each on 16 vCPUs (AMD EPYC).", "r²SCAN single point in our DFT code (154 atoms): 595 s on 60 vCPUs (Intel Xeon).", "r²SCAN single point in our DFT code (164 atoms): 193 s on 60 vCPUs (AMD EPYC)."]}